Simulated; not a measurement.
{"material": "amorphous SiO₂/largely crystalline HfO₂ with an oxide layer of 75% Ge and 25% Po", "family": "dipole layers between amorphous silica and largely crystalline hafnia", "design": {"dopant": "Po", "codopant": "Ge", "share": 75}, "added_cations_1e14_per_cm2": {"Ge": 5.44, "Po": 1.81}, "method": "Learned potentials made this structure. NEP89 quenched the two films, and PET-MAD relaxed them, and then, with every mass set to 25 u, melted the middle of the stack at 5000 K, held it at 3200 K for 4.5 ps, cooled it to 1400 K in 9 ps and then to 100 K, and relaxed it. r²SCAN at 500 eV (PAW, Γ point, dipole correction) then relaxed it for up to 12 steps, towards 0.12 eV/Å. Atoms tagged 0 stayed where the potentials put them, and those tagged 2 moved as one body. The undoped stacks' and crystalline oxides' values were calculated beforehand in the DFT code, with the same PAW files. A threshold shift is the vacuum step of a blank, which is the same stack with a layer of HfO₂, less this stack's.", "check_against_measurements": "This method missed its check: for six elements, differences between mean shifts were 0.32 V off, where 0.25 was allowed and predicting no change gives 0.44. That supports a large change's direction, and not its size. The other quantities are unchecked. No measured shift was compared for Ge. No measured shift was compared for Po.", "limits": "There is no silicon channel, gate metal or fixed charge, and the layer was put at the interface by hand. The potentials have no explicit long-range electrostatics. PET-MAD's energies favour large dipoles more than r²SCAN's do, so it probably exaggerates differences between layers. The slab's free faces can set its gap. The melt's height is fixed by an assumed volume for each oxide, which the added thickness mostly repeats.", "note": "This is one small glass. Its step scatters from glass to glass by 0.6 to 1.2 V, depending on the layer, so only the mean of many is a prediction. A state's shares are as the DFT code divides it among the atoms, and another division would give other shares.", "zero_of_the_shifts": "The blank only adds HfO₂ to HfO₂, which should shift nothing, yet its vacuum step lies 0.26 ± 0.05 V from that of the stack with no layer, for an unknown cause. So the zero of these shifts is unsure by about that much, and those from the blank were mostly more negative than the measured ones.", "threshold_shift_of_all_cells_V": {"mean": -0.609, "standard_error": 0.074, "cells": 126, "mean_from_the_stack_with_no_layer": -0.348}, "r2SCAN": {"vacuum_step_hafnia_less_silica_eV": -1.591, "slab_gap_eV": 3.127, "highest_filled_state_shares": {"O": 0.95, "Si": 0.04, "Hf": 0.0, "Ge": 0.0, "Po": 0.0}, "lowest_empty_state_shares": {"O": 0.49, "Si": 0.01, "Hf": 0.07, "Ge": 0.12, "Po": 0.31}, "threshold_shift_V": 0.007, "largest_force_left_eV_per_angstrom": 0.065, "dopants": {"Ge": {"effective_coordination_number": 4.02, "oxygen_bond_angstrom": 1.762, "share_of_its_oxygens_on_Si": 0.27, "share_of_its_oxygens_on_Hf": 0.64}, "Po": {"effective_coordination_number": 3.77, "oxygen_bond_angstrom": 2.077, "share_of_its_oxygens_on_Si": 0.0, "share_of_its_oxygens_on_Hf": 0.88}}, "Si_O_Si_bridges": 44, "oxygens_on_one_Si": 9, "O_O_bonds": 0}, "structure_from_the_learned_potentials": {"cell_angstrom": [10.5, 10.5, 29.0], "elements": "O O Si O O O O Si O O O Si O O O Si O Si Si O O O O O O O Si O Si Si O O O Si O O Si O Si O Si O O O O Si O O Si O Si O O O O Si O O Si O O Si Si O O Si Si O Si Si O O O Hf O Hf O Hf Hf Hf Hf Hf O O O O O Hf O O O O O O O Hf O Hf O Hf O Hf O O Hf O Hf O Hf O O O Hf O O O O Hf O O O O O Hf O Hf Hf O O O Hf O Hf O O O O Hf O Hf O O O O O Ge O O O O Po O O O Ge O Ge O O O Ge Po O Ge O O Ge O", "tags": "011101100111100111110100110110010101000001100110000011000111101100001101111222121222221211121211222122211122121111222122121211211211111122222121111111111111111111111111", "positions_angstrom": [[8.967, 6.445, 8.194], [0.346, 0.489, 12.967], [1.844, 3.944, 11.93], [4.91, 6.443, 9.99], [9.405, 0.626, 8.08], [9.085, 6.752, 12.243], [9.146, 5.025, 10.28], [9.169, 3.607, 6.325], [5.308, 5.463, 5.366], [3.348, 1.257, 14.409], [8.407, 9.494, 12.008], [7.909, 7.894, 11.902], [3.388, 7.429, 11.736], [7.286, 8.563, 7.958], [1.901, 3.538, 7.607], [1.461, 0.73, 11.726], [9.139, 0.955, 10.522], [2.036, 4.344, 8.982], [9.948, 0.019, 9.487], [2.851, 9.264, 9.598], [4.008, 9.13, 7.447], [3.64, 4.622, 9.011], [6.119, 5.39, 7.799], [0.86, 5.498, 8.867], [4.893, 9.466, 11.017], [7.967, 1.633, 12.73], [3.455, 10.267, 8.442], [5.713, 0.222, 13.898], [3.367, 8.932, 11.106], [6.698, 5.622, 6.247], [3.082, 10.198, 5.285], [0.896, 0.326, 10.223], [2.336, 0.606, 7.618], [8.014, 0.521, 11.541], [7.866, 4.524, 5.9], [10.275, 4.682, 15.962], [9.377, 0.523, 6.453], [7.292, 7.122, 5.891], [1.704, 3.716, 6.004], [3.676, 7.601, 5.151], [1.979, 0.696, 6.024], [2.426, 9.901, 12.055], [5.547, 5.634, 12.37], [3.804, 6.419, 7.331], [4.608, 0.813, 8.965], [4.649, 1.402, 13.45], [6.719, 0.678, 10.607], [8.884, 2.026, 6.001], [8.414, 7.812, 8.868], [9.402, 3.874, 7.91], [4.685, 5.792, 8.522], [0.396, 0.261, 5.876], [0.852, 5.393, 11.86], [1.591, 3.849, 13.665], [2.661, 4.949, 5.441], [9.754, 5.168, 8.815], [0.123, 4.007, 5.643], [3.299, 4.751, 11.784], [8.516, 3.019, 13.342], [5.15, 2.928, 13.683], [7.638, 7.602, 10.321], [7.172, 8.71, 6.324], [9.764, 5.325, 11.736], [4.492, 1.364, 11.788], [8.358, 9.813, 5.955], [4.127, 9.036, 5.83], [3.829, 6.07, 5.748], [2.122, 2.226, 5.448], [4.241, 6.02, 11.455], [5.141, 0.517, 10.567], [5.762, 9.239, 5.658], [9.621, 8.904, 9.287], [9.347, 7.984, 17.856], [2.906, 1.757, 16.306], [5.373, 4.136, 18.212], [3.857, 9.361, 22.314], [0.356, 5.48, 23.794], [2.104, 1.524, 23.417], [2.06, 7.175, 19.876], [7.352, 4.117, 22.324], [5.446, 7.678, 19.943], [2.105, 6.777, 23.422], [9.095, 5.527, 21.842], [7.357, 7.925, 23.849], [9.093, 0.276, 21.831], [0.355, 7.922, 23.845], [9.824, 7.212, 14.79], [0.355, 4.114, 22.319], [6.654, 6.906, 18.6], [9.597, 9.936, 14.872], [5.322, 9.105, 18.308], [5.608, 8.246, 22.033], [7.408, 2.564, 16.078], [2.104, 5.526, 21.839], [5.477, 5.338, 15.165], [9.057, 6.645, 16.43], [7.352, 2.672, 23.847], [7.354, 9.363, 22.314], [9.101, 3.0, 22.03], [5.984, 5.713, 17.012], [9.104, 8.247, 22.03], [0.354, 9.362, 22.316], [7.349, 0.23, 23.788], [1.552, 5.53, 18.951], [7.535, 8.99, 18.204], [0.586, 8.734, 20.09], [9.1, 1.526, 23.416], [5.603, 3.0, 22.033], [2.096, 2.094, 20.068], [5.606, 5.529, 21.84], [7.136, 8.946, 20.182], [1.687, 9.017, 15.25], [5.641, 2.756, 19.671], [4.851, 1.57, 16.733], [3.856, 0.227, 23.787], [2.106, 2.997, 22.028], [0.355, 2.67, 23.84], [9.227, 2.051, 19.75], [5.602, 0.277, 21.829], [3.855, 7.921, 23.844], [9.431, 2.73, 17.943], [2.105, 8.247, 22.03], [2.655, 3.89, 16.224], [5.606, 6.776, 23.427], [3.709, 9.015, 20.186], [6.293, 9.0, 14.748], [5.603, 1.523, 23.417], [8.92, 10.454, 18.733], [7.982, 4.968, 16.877], [0.347, 0.229, 23.787], [3.191, 4.642, 18.343], [7.478, 3.271, 20.246], [2.952, 7.696, 16.21], [0.589, 0.879, 19.547], [3.91, 6.405, 19.784], [0.342, 3.191, 20.312], [7.352, 5.48, 23.804], [9.104, 6.777, 23.426], [3.852, 2.669, 23.846], [3.855, 4.113, 22.321], [2.102, 0.274, 21.834], [7.513, 4.156, 13.843], [3.855, 5.479, 23.796], [2.454, 2.699, 18.252], [1.924, 6.356, 15.175], [6.54, 1.311, 16.893], [1.972, 2.192, 12.053], [4.004, 6.191, 17.19], [3.743, 3.691, 20.224], [7.259, 7.514, 16.185], [0.38, 8.61, 13.813], [7.045, 10.161, 16.453], [9.495, 3.864, 12.425], [9.43, 2.485, 14.652], [10.423, 0.989, 14.64], [0.94, 1.356, 15.952], [1.487, 4.675, 15.161], [6.859, 7.927, 13.135], [6.725, 1.365, 18.647], [2.099, 7.996, 18.034], [8.913, 3.467, 16.473], [0.359, 9.708, 18.297], [4.597, 8.373, 15.354], [4.043, 10.199, 18.832], [4.126, 1.194, 19.756], [1.577, 3.578, 10.287], [5.797, 4.519, 13.703], [2.819, 0.011, 17.632]]}, "structure_after_r2SCAN": {"cell_angstrom": [10.5, 10.5, 29.0], "elements": "O O Si O O O O Si O O O Si O O O Si O Si Si O O O O O O O Si O Si Si O O O Si O O Si O Si O Si O O O O Si O O Si O Si O O O O Si O O Si O O Si Si O O Si Si O Si Si O O O Hf O Hf O Hf Hf Hf Hf Hf O O O O O Hf O O O O O O O Hf O Hf O Hf O Hf O O Hf O Hf O Hf O O O Hf O O O O Hf O O O O O Hf O Hf Hf O O O Hf O Hf O O O O Hf O Hf O O O O O Ge O O O O Po O O O Ge O Ge O O O Ge Po O Ge O O Ge O", "tags": "011101100111100111110100110110010101000001100110000011000111101100001101111222121222221211121211222122211122121111222122121211211211111122222121111111111111111111111111", "positions_angstrom": [[8.967, 6.445, 8.194], [0.331, 0.493, 12.884], [1.83, 3.892, 11.9], [4.875, 6.473, 9.972], [9.405, 0.626, 8.08], [9.049, 6.684, 12.231], [9.13, 5.004, 10.266], [9.169, 3.607, 6.325], [5.308, 5.463, 5.366], [3.303, 1.158, 14.304], [8.419, 9.405, 12.001], [7.883, 7.818, 11.866], [3.369, 7.404, 11.731], [7.286, 8.563, 7.958], [1.901, 3.538, 7.607], [1.478, 0.706, 11.679], [9.164, 0.903, 10.542], [2.029, 4.343, 8.976], [9.963, 0.006, 9.467], [2.849, 9.248, 9.582], [4.008, 9.13, 7.447], [3.634, 4.624, 9.025], [6.119, 5.39, 7.799], [0.86, 5.498, 8.867], [4.884, 9.432, 11.004], [7.916, 1.539, 12.693], [3.455, 10.267, 8.442], [5.683, 0.154, 13.835], [3.36, 8.902, 11.085], [6.698, 5.622, 6.247], [3.082, 10.198, 5.285], [0.916, 0.313, 10.175], [2.336, 0.606, 7.618], [8.016, 0.425, 11.51], [7.866, 4.524, 5.9], [10.219, 4.599, 15.856], [9.377, 0.523, 6.453], [7.292, 7.122, 5.891], [1.704, 3.716, 6.004], [3.676, 7.601, 5.151], [1.979, 0.696, 6.024], [2.414, 9.865, 12.03], [5.556, 5.543, 12.253], [3.804, 6.419, 7.331], [4.608, 0.813, 8.965], [4.631, 1.338, 13.389], [6.753, 0.544, 10.535], [8.884, 2.026, 6.001], [8.414, 7.812, 8.868], [9.402, 3.874, 7.91], [4.685, 5.792, 8.522], [0.396, 0.261, 5.876], [0.821, 5.354, 11.887], [1.507, 3.705, 13.595], [2.661, 4.949, 5.441], [9.754, 5.168, 8.815], [0.123, 4.007, 5.643], [3.268, 4.735, 11.792], [8.474, 2.934, 13.26], [5.09, 2.866, 13.689], [7.619, 7.56, 10.289], [7.172, 8.71, 6.324], [9.74, 5.259, 11.727], [4.554, 1.35, 11.732], [8.358, 9.813, 5.955], [4.127, 9.036, 5.83], [3.829, 6.07, 5.748], [2.122, 2.226, 5.448], [4.214, 5.995, 11.424], [5.168, 0.47, 10.528], [5.762, 9.239, 5.658], [9.621, 8.892, 9.293], [9.284, 7.872, 17.719], [2.846, 1.654, 16.191], [5.314, 4.01, 18.055], [3.788, 9.19, 22.141], [0.287, 5.309, 23.621], [2.035, 1.354, 23.244], [1.993, 7.044, 19.72], [7.284, 3.946, 22.151], [5.382, 7.546, 19.774], [2.037, 6.606, 23.249], [9.027, 5.356, 21.669], [7.289, 7.754, 23.675], [9.024, 0.106, 21.658], [0.286, 7.752, 23.671], [9.814, 7.155, 14.713], [0.286, 3.943, 22.146], [6.604, 6.789, 18.448], [9.561, 9.871, 14.759], [5.263, 8.979, 18.142], [5.539, 8.076, 21.86], [7.329, 2.458, 15.942], [2.035, 5.355, 21.665], [5.426, 5.298, 15.026], [8.986, 6.541, 16.305], [7.284, 2.501, 23.673], [7.286, 9.192, 22.141], [9.033, 2.83, 21.857], [5.921, 5.602, 16.883], [9.035, 8.076, 21.857], [0.285, 9.191, 22.142], [7.281, 0.059, 23.615], [1.49, 5.404, 18.789], [7.493, 8.903, 18.068], [0.52, 8.601, 19.93], [9.032, 1.355, 23.243], [5.534, 2.829, 21.859], [2.025, 1.949, 19.903], [5.538, 5.358, 21.667], [7.07, 8.815, 20.029], [1.615, 8.922, 15.144], [5.572, 2.617, 19.509], [4.781, 1.433, 16.661], [3.788, 0.056, 23.614], [2.038, 2.826, 21.854], [0.286, 2.499, 23.666], [9.161, 1.902, 19.579], [5.533, 0.106, 21.655], [3.787, 7.751, 23.671], [9.368, 2.59, 17.781], [2.037, 8.076, 21.857], [2.604, 3.794, 16.105], [5.538, 6.605, 23.254], [3.637, 8.875, 20.013], [6.219, 8.905, 14.656], [5.534, 1.352, 23.244], [8.879, 10.339, 18.559], [7.915, 4.851, 16.751], [0.278, 0.058, 23.614], [3.141, 4.527, 18.198], [7.412, 3.128, 20.079], [2.887, 7.578, 16.069], [0.544, 0.735, 19.364], [3.844, 6.27, 19.623], [0.274, 3.048, 20.142], [7.283, 5.309, 23.631], [9.035, 6.606, 23.253], [3.783, 2.498, 23.673], [3.786, 3.943, 22.148], [2.033, 0.104, 21.661], [7.475, 4.077, 13.749], [3.786, 5.308, 23.623], [2.403, 2.579, 18.108], [1.875, 6.243, 15.029], [6.48, 1.199, 16.755], [2.061, 2.144, 11.956], [3.949, 6.094, 17.051], [3.682, 3.551, 20.064], [7.198, 7.411, 16.039], [0.315, 8.545, 13.725], [6.998, 10.058, 16.318], [9.467, 3.766, 12.349], [9.39, 2.423, 14.584], [10.388, 0.922, 14.546], [0.88, 1.24, 15.886], [1.412, 4.574, 15.066], [6.79, 7.844, 13.048], [6.67, 1.217, 18.51], [2.012, 7.873, 17.879], [8.845, 3.361, 16.333], [0.32, 9.571, 18.142], [4.518, 8.29, 15.221], [3.982, 10.071, 18.668], [4.065, 1.05, 19.608], [1.535, 3.573, 10.267], [5.761, 4.442, 13.597], [2.728, -0.114, 17.498]]}, "run_times": ["melt and quench of 2 cells with the learned potential PET-MAD, 64 runs (168 atoms): 3,401 to 5,595 s each on 4 vCPUs (AMD EPYC, Intel Xeon).", "r²SCAN relaxation, 128 runs (168 atoms): 415 to 2,333 s each on 16 vCPUs (AMD EPYC, Intel Xeon).", "HSE06 single point, 4 runs (168 atoms): 967 to 1,011 s each on 16 vCPUs (AMD EPYC)."]}